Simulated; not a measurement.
{"formula": "Li5PS4F2", "space_group": "Amm2", "property": "band gap", "method": {"name": "HSE06, without phonons or spin–orbit coupling, but for the values that name the coupling", "program": "dft", "known_error": "In our tests on 150 semiconductors to which it gave 1 to 4 eV, HSE06 missed the measured gap by 0.3 eV on average, and was up to about 1 eV too narrow in ionic ones."}, "notes": ["HSE06's band edges were sought on its k-mesh, at points where the ground state's bands lie at or near their edges, and where its own levels pointed to a narrower gap. So a place that symmetry doesn't fix is usually taken from those bands, and is only rough.", "Coordinates of k are in the reciprocal axes of the conventional cell."], "structure": {"cell": {"a": 6.666, "b": 9.895, "c": 5.429}, "sites": [["Li", "2a", 0, 0, 0], ["Li", "8f", 0.2062, 0.2147, 0.3772], ["P", "2b", 0.5, 0, 0.8488], ["S", "4c", 0.2399, 0, 0.6466], ["S", "4e", 0.5, 0.1651, 0.0728], ["F", "4d", 0, 0.1843, 0.1299]], "relaxed_in": "r²SCAN", "starting_structure": "a calculated one from the Alexandria database"}, "values": {"band_gap_eV": 3.32, "gap_type": "indirect", "valence_top_at": "near k = (0.5, 1, 0.2)", "conduction_bottom_at": "zone-boundary point k = (0, 1, 0)", "least_direct_gap_eV": 3.55, "least_direct_gap_at": "near k = (0, 1, 0.07)", "band_gap_with_spin_orbit_eV": 3.32}, "ground_state": {"method": "r²SCAN", "program": "dft", "energy_above_hull_meV_per_atom": 53, "band_gap_eV": 2.6, "magnetic_order": "none"}, "notes_on_the_results": {"notes": ["Spin–orbit coupling doesn't change the gap in r²SCAN on this structure, and so is taken not to change HSE06's."]}, "run_times": {"this_property": ["HSE06 single point with band energies (12 atoms, 90 k-points, bands at 5 k-points): 27 s on 16 vCPUs (Intel Xeon).", "r²SCAN+SOC single point with band energies (12 atoms, 72 k-points, with a search for the band edges over many further k-points): 21 s on 16 vCPUs (Intel Xeon).", "Together these used 13 vCPU-minutes.", "Of these, the runs added for a study of the band edges with spin–orbit coupling (methods run: r²SCAN+SOC) used 5.6 vCPU-minutes.", "A calculation may also rest on runs that weren't added for it."]}}